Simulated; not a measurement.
{"formula": "Rb2RaU2O7", "space_group": "I4/mmm", "property": "orbital make-up of the electronic states", "method": {"name": "r²SCAN+U (U = 1 eV on uranium), with Löwdin's projections of the states", "program": "dft", "known_error": "We haven't tested it with a U on an f shell, and without a U another choice of orbitals often changes a share by 10 to 60% of itself, and typically moves a centre by 0.1 eV, or by 0.3 for an early metal's d and 0.7 for a metal's p."}, "notes": ["The DFT code projects the states on free atoms' orbitals, made orthogonal by Löwdin's method, and our own script averages over energy, so counts and shares are approximate.", "A shell's centre is the mean energy of the middle 80% of its filled states, over all its element's atoms, and its marks are the means around their 10% and 90% points. Its count includes its share of the bonds, so a formally empty shell has one too.", "What a shell has below the lowest energy that is counted, as in the 2s bands of N, O and F, is left out, so its count can be short.", "Energies are from the valence-band top, and states are counted down to −12 eV, or −17 for Rb 4p. A shell may have gaps between its marks, so its centre is a mean and needn't be a level. Weight in a distant band can pull a mark far out, and the centre too.", "The U lowers the filled states of the shell that it acts on and raises the empty ones, so these figures depend on its size.", "In reality the 5f states of U are much changed by spin–orbit coupling and by correlation, which are left out, so their figures are only a rough guide.", "The shares of the highest filled and the lowest empty state are means over any states that are degenerate with them. Those within 0.3 eV can differ, since a flatter band nearby can outweigh that state.", "The rest of the states lies in shells that aren't named, such as most elements' outer s, or in no orbital, as between the atoms. Most metals' empty p shells aren't projected on, so their neighbours' counts and shares take in part of that weight.", "The empty d shell of Ra is projected on for the shares, and not for the counts.", "The d shells of Ra and U are wide enough to take in part of the neighbours' states, so their weight in the filled states can be too high.", "These states are calculated without spin–orbit coupling, which would split Rb 4p.", "The remaining notes are on the crystal's structure and ground state.", "Nearly all the compounds of Ra from which the hull is built are copies of like elements' compounds, so a missing competing phase is likelier than usual.", "The ground state's moments on uranium are the spins alone, without the orbital moments that spin–orbit coupling brings. The real moments on uranium, and their order, may be quite different, or they may vanish.", "In our tests on UO₂, CeO₂ and CeF₃, the gap in r²SCAN+U was about 1 to 3 eV too narrow (against the measured gaps in Chen and Kaltsoyannis, J. Phys. Chem. C 126, 11426, 2022; Lukens et al., Chemical Science, 2023; and Itoh et al., Journal of Luminescence, 2009).", "With spin–orbit coupling a gap in r²SCAN+U is usually too narrow, so it needn't be nearer the real one than the gap without.", "r²SCAN+U can choose the wrong magnetic order, or give one to a crystal that really has none."], "caution": "The crystal's structure or ground state is in some doubt; see the notes after the results.", "structure": {"cell": {"a": 4.405, "c": 22.892}, "sites": [["Rb", "4e", 0, 0, 0.1926], ["Ra", "2a", 0, 0, 0], ["U", "4e", 0, 0, 0.4029], ["O", "2b", 0, 0, 0.5], ["O", "4e", 0, 0, 0.3168], ["O", "8g", 0, 0.5, 0.0891]], "relaxed_in": "r²SCAN+U (U = 1 eV on uranium)", "starting_structure": "a guess, made by putting other elements into another crystal's structure, with its cell estimated from like compounds, by learned potentials and a fit to DFT's volumes"}, "values": {"filled_shells": {"Rb 4p": {"electrons_per_atom": 5.9, "centre_eV": -10.5, "lower_mark_eV": -10.7, "upper_mark_eV": -10.4}, "U 6d": {"electrons_per_atom": 1.7, "centre_eV": -3.77, "lower_mark_eV": -6.4, "upper_mark_eV": -2.7}, "U 5f": {"electrons_per_atom": 2.6, "centre_eV": -1.52, "lower_mark_eV": -3.3, "upper_mark_eV": 0.0}, "O 2p": {"electrons_per_atom": 4.8, "centre_eV": -2.75, "lower_mark_eV": -4.2, "upper_mark_eV": -1.5}}, "shares_within_0.3_eV_of_the_valence_band_top_percent": {"U 5f": 99}, "shares_within_0.3_eV_of_the_conduction_band_bottom_percent": {"U 5f": 90, "O 2p": 4, "U 6d": 3, "Ra 6d": 1, "the rest": 2}, "shares_of_the_highest_filled_state_percent": {"U 5f": 99}, "shares_of_the_lowest_empty_state_percent": {"U 5f": 92, "Ra 6d": 3, "O 2p": 2, "the rest": 2}}, "ground_state": {"method": "r²SCAN+U", "program": "dft", "energy_above_hull_meV_per_atom": 0, "magnetic_order": "antiferromagnetic"}, "notes_on_the_results": {"notes": ["The highest energy at which Rb 4p holds most of the states is −10.35 eV, with no empty range between that and the next filled states.", "The remaining notes are on the crystal's structure and ground state.", "The electrons with a U may settle in several states, and this is the lowest that a search found in this cell."]}, "run_times": {"this_property": ["r²SCAN+U single point with density of states, 2 runs (24 atoms, 4×4×4 k-mesh, 9×9×9 k-mesh for the density of states, spin-polarised): 3.6 to 5.2 min each on 16 vCPUs (Intel Xeon).", "Of these, the runs added for the analysis of the shells (methods run: r²SCAN+U) used 83 vCPU-minutes.", "Of these, the runs added for the analysis of the band edges (methods run: r²SCAN+U) used 58 vCPU-minutes.", "A calculation may also rest on runs that weren't added for it."]}}